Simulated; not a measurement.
{"formula": "BaSi2", "space_group": "Pnma", "property": "relaxed structure and formation energy", "method": {"name": "r²SCAN", "program": "dft", "known_error": "On alloys and other crystals with few anions or none in our tests, it missed measured formation enthalpies by 0.05 eV per atom and volumes by 1.5% on average."}, "notes": ["A learned potential took the relaxation's first steps, and DFT finished it. No distortion of lower symmetry was looked for, except any that an order of spins or orbitals brings, so the crystal may be unstable against one.", "The hull is built from a list of measured and predicted phases of these elements, in the same method. Most of those were relaxed by a learned potential and then loosely by DFT, which in a few left the potential's cell as it was.", "A label such as Ba1 counts that element's sites, in the structure's order.", "The formation energy is relative to bcc Ba and diamond Si."], "structure": {"cell": {"a": 9.021, "b": 6.762, "c": 11.601}, "sites": [["Ba", "4c", 0.0141, 0.25, 0.1923], ["Ba", "4c", 0.3418, 0.25, 0.9048], ["Si", "4c", 0.1981, 0.25, 0.4666], ["Si", "4c", 0.4141, 0.25, 0.5897], ["Si", "8d", 0.1947, 0.0734, 0.6445]], "relaxed_in": "r²SCAN", "before_relaxation": {"source": "a calculated one from the Materials Project", "space_group": "Pnma", "cell": {"a": 9.027, "b": 6.787, "c": 11.645}, "sites": [["Ba", "4c", 0.0145, 0.25, 0.1928], ["Ba", "4c", 0.3407, 0.25, 0.905], ["Si", "4c", 0.1991, 0.25, 0.4669], ["Si", "4c", 0.4143, 0.25, 0.5896], ["Si", "8d", 0.195, 0.074, 0.644]]}}, "values": {"formation_energy_eV_per_atom": -0.456, "energy_above_hull_meV_per_atom": 0, "cohesive_energy_eV_per_atom": 4.25, "band_gap_eV": 1.03, "gap_is_direct": false, "least_direct_gap_eV": 1.15, "density_g_per_cm3": 3.63, "volume_Å3_per_atom": 29.49, "magnetic_order": "none", "dimensions_of_bonding": 3, "is_polar": false, "nearest_neighbours_Å": {"Si–Si": 2.38, "Ba–Si": 3.39}, "neighbours": {"Ba1": "9 Si at 3.39 to 3.64 Å", "Ba2": "11 Si at 3.45 to 3.86 Å [2 more Si at 4.62 Å]", "Si1": "3 Si (2 at 2.38 and 1 at 2.42 Å) and 5 Ba at 3.39 to 3.59 Å", "Si2": "3 Si (2 at 2.40 and 1 at 2.42 Å) and 5 Ba at 3.39 to 3.86 Å [2 more Ba at 4.62 Å]", "Si3": "3 Si (1 at 2.38, 1 at 2.39 and 1 at 2.40 Å) and 5 Ba at 3.45 to 3.55 Å"}, "lowest_mixture_of_other_formulas": [{"formula": "Ba3Si5", "space_group": "Cmcm", "share_of_atoms": 0.889, "formation_energy_eV_per_atom": -0.479, "structure_is_by_analogy": true}, {"formula": "Si", "share_of_atoms": 0.111}], "energy_above_that_mixture_meV_per_atom": -30}, "measured": ["The measured enthalpy of formation is −0.484 ± 0.036 eV per atom, by Knudsen effusion, taken here to be of the form with space group Pnma (Balducci et al., Intermetallics, 2008). A value from equilibria is for the temperatures at which they were measured, unless it has been carried over to 298 K.", "The measured bulk modulus is 27.9 GPa (quoted by Wang et al., Physical Review B, 2015).", "The measured longitudinal speed of sound is 4.1 km/s (quoted by Deng et al., Thin Solid Films, 2018).", "The measured thermal conductivity of the lattice is 1.6 W/(m K), at room temperature, on a polycrystal (quoted by Knoop, thesis, 2022).", "The measured electron affinity is 3.2 eV (quoted by Du et al., Journal of Applied Physics, 2014).", "A measured enthalpy of formation is usually for about 298 K, and from the elements in their standard states. It includes zero-point motion and the heat that the compound and its elements take up from 0 K, which a calculated formation energy leaves out.", "Measured: band gap 1.3 eV (orthorhombic, BaSi2 type, 300 K, indirect; one of two listed values).", "Measured: band gap 1.3 eV.", "Measured: density 3.54 g/cm³ (orthorhombic BaSi2 type).", "Measured: density 3.68 g/cm³ (orthorhombic BaSi2 type).", "Measured: formation enthalpy -0.484 eV/atom (powder, Knudsen effusion vapour pressures).", "Measured: formation enthalpy -36.6 kcal/mol (298 K).", "Measured on BaSi2 (Pnma): smallest direct gap 1.39 eV (film, 500 nm, 295 K, direct absorption edge from photocurrent spectrum).", "Measured: volume 29.03 Å³/atom (diffraction)."], "notes_on_the_results": {"notes": ["Another structure of this formula, one from the Materials Project in space group P4_332, lies 21 meV per atom above the crystal.", "The relaxed crystal is itself among the listed phases, one from the Materials Project, and the Materials Project or the COD lists a sample in its space group.", "No moments survive from a start with parallel spins.", "The band gap is indirect, from a point near k = (0, 0.31, 0) to the zone-boundary point k = (0, 0.5, 0.5). The least direct gap lies at a point near k = (0, 0.4, 0). Here k is in the reciprocal axes of the conventional cell.", "At its size, the gap in r²SCAN is typically 20 to 40% too narrow, by our tests, and can be under half the real one."]}, "run_times": {"relaxation_and_ground_state": ["The learned potential PET-MAD, first guess at the structure, which DFT may not use (24 atoms): 21 s on 4 vCPUs (AMD EPYC).", "r²SCAN single point (24 atoms, 18 k-points, spin-polarised): 54 s on 4 vCPUs (AMD EPYC).", "r²SCAN single point (24 atoms, 60 k-points): 10 s on 16 vCPUs (AMD EPYC).", "r²SCAN relaxation (24 atoms, 36 k-points, 6 steps): 52 s on 16 vCPUs (AMD EPYC).", "r²SCAN single point with band energies, 2 runs (24 atoms, 18 k-points): 8 s (bands at 21 k-points) and 11 s (bands at 46 k-points) on 16 vCPUs (AMD EPYC).", "r²SCAN single point with band energies (24 atoms, 18 k-points, bands at 6 k-points): 26 s on 4 vCPUs (AMD EPYC).", "Together these used 28 vCPU-minutes."]}}